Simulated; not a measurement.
{"film": "amorphous In–Ga–Zn oxide (In:Ga:Zn = 3:1:1)", "defect": "an oxygen vacancy", "method": "Plane-wave PAW DFT in VASP 6.6.1, with the potentials In_d, Ga_d_GW, Zn, O and H, at 450 eV, in a periodic amorphous cell of about 72 metal atoms, made self-consistent at the one k-point (¼, ¼, ¼). Each run begins with a rough one in PBEsol, which in a charged cell gives a BRMIX warning, as it starts from neutral atoms. Every run is a single point at a structure that r²SCAN relaxed in our DFT code, in a cell that a learned potential had quenched. A defect's structure is a minimum from a search about one site. It needn't be the lowest there, nor its charge the stable one. The cell has one defect for about 100 O, and a uniform background cancels any charge. Its O are matched to the perfect film's by the least movement, which also names any vacant site, and a distance from the defect is from the nearest of that site and its H. r²SCAN and LAK are meta-GGAs, and HSE06 is a screened hybrid. A quadrupole coupling, as NMR sees it, is C_Q = eQV_zz/h, where V_zz is the largest principal value in size of the electric field gradient at the nucleus, with the atoms at rest and no spin. η is that tensor's asymmetry, from 0 to 1, and near 1 the sign of C_Q means little. Q is 2.85783 for ²H, −25.58 for ¹⁷O, 772 for ¹¹⁵In, 107 for ⁷¹Ga and 122 for ⁶⁷Zn, in mb (Pyykkö, Mol. Phys. 116, 1328, 2018), the last good to 8%. The cores are frozen, so their polarisation is left out. The atoms described are any H, any hydroxyl's O, the nearest metal to any H on metal and, where electrons are trapped, the nearby metal or pair of metals whose spheres gain most s electrons in r²SCAN. Beside an H, those must also match the metals that hold the electrons in our DFT code. If that leaves no O or no metal, the most changed one is added, which is that within 4 Å whose 1s level the defect moves most, up or down. In, Ga and Zn count as bonded to O within 2.65, 2.35 and 2.5 Å, and to H within 2.45, 2.2 and 2.25, and H to O within 1.3.", "film's_making": "The film is modelled by 8 cubic, periodic and stoichiometric cells of 168 atoms, with no surface and no hydrogen of their own. A learned potential cooled each from a melt, at 10 K/ps from 1,900 to 700 K, at no pressure. r²SCAN relaxed the cells to zero pressure, though a cube keeps a shear stress of about 1 GPa, and aged them: it put a vacancy (neutral, and +2) or a proton at each O, or a hydride beside each metal atom, relaxed, undid that and relaxed again, and kept any form that was over 0.04 eV lower with no O–O or metal–metal bond. A wider search can still find lower ones. A sputtered or ALD film isn't made so, and its structure may differ.", "known_errors": "Against PySCF's r²SCAN with all electrons in 11 small molecules, the gradients at In, Ga and Zn were on average 10 to 12% too small with the usual potentials, and 2 to 4% with semicore ones, which free the next s and p shells. With either they were about 4% too small at O, and 3% too large at H. In four cells of amorphous InGaZnO₄, semicore potentials raised In's by 10%, Ga's by 9% and Zn's by 4%. No value here is corrected for that. In five defects' cells with the usual potentials, a cutoff of 600 eV or four k-points moved an element's in r²SCAN by under 1% on average. No larger cell was tried, and no second code has repeated a film.", "lab_check": "Against seven measured couplings of Zn, Ga and O in crystalline oxides and hydroxides, r²SCAN's median miss was 20%, which misses our bar of 15%, LAK's 20% and HSE06's 18%. r²SCAN's were 20 to 26% too small at three Ga, 43% at the one Zn, and up to 17% too large at three O. With semicore potentials, which we tried afterwards, its median miss was 18%. We found none at In or H, or in a film.", "series": "Quadrupole couplings: oxygen vacancies in amorphous In–Ga–Zn oxide (In:Ga:Zn = 3:1:1)", "cell": {"name": "cell 1, site 124", "atoms_with_no_defect": "In42 Ga14 Zn14 O98", "side_Å": 13.01, "film's_density_g/cm³": 6.27}, "charge": "+2", "metals_about_the_vacant_site_in_the_perfect_film": "In2Zn2", "atoms_within_4_Å_of_the_defect_or_described_below,_by_their_numbers_in_this_cell,_xyz_in_Å": "the vacant site: 0.00 0.00 0.00; O 127: 1.35 -0.31 1.08; In 9: -0.13 1.20 1.54; O 134: -0.03 2.13 -0.60; Zn 58: 1.81 -1.30 -0.48; Zn 67: 0.35 0.93 -2.07; O 82: -1.81 0.12 1.85; O 95: -1.48 -2.30 -0.75; O 92: 1.55 -0.58 -2.38; In 18: -2.25 -1.72 1.05; O 142: -1.50 0.19 -2.79; Zn 61: 0.84 -1.48 2.89; O 109: -0.56 -2.62 2.03; In 21: 3.08 1.05 0.90; Zn 69: -1.49 -1.72 -2.58; O 113: 1.62 2.39 1.93; O 151: 0.46 0.41 3.53; O 101: -1.73 2.80 1.50; O 146: 3.63 -0.41 -0.52; O 117: 2.14 -3.17 -0.41; In 36: 1.36 3.62 0.22; O 77: -3.31 1.87 -0.85; In 30: -3.43 1.32 1.37; O 158: 2.96 2.53 -0.61", "about_this_form": ["The film doesn't go back once this defect is undone, so its changes include a lasting rearrangement."], "nuclei": [{"nucleus": "¹⁷O of atom 92", "is": "the most changed O within 4 Å", "neighbours_(and_how_many_O_each_metal_has)": "Zn at 1.95 Å (4 O), Zn at 1.96 Å (4 O), Zn at 2.05 Å (4 O), In at 2.23 Å (6 O)", "from_the_defect_Å": 2.9, "in_the_perfect_film": "Zn at 1.91 Å (4 O), Zn at 2.03 Å (5 O), In at 2.16 Å (6 O), Zn at 2.28 Å (5 O)", "moved_from_there_Å": 0.08, "in_the_perfect_film_in_r²SCAN": {"C_Q_MHz": 2.83, "η": 0.91}, "C_Q_MHz": {"r²SCAN": -2.8, "LAK": -2.71, "HSE06": -2.91}, "η": {"r²SCAN": 0.15, "LAK": 0.14, "HSE06": 0.14}}, {"nucleus": "⁶⁷Zn of atom 67", "is": "the most changed metal within 4 Å", "neighbours": "O at 1.93, 1.96, 2.02 and 2.12 Å; nearest metal Zn at 3.10 Å", "from_the_defect_Å": 2.3, "in_the_perfect_film": "O at 2.03, 2.03, 2.05, 2.12 and 2.15 Å; nearest metal Zn at 2.91 Å", "moved_from_there_Å": 0.23, "in_the_perfect_film_in_r²SCAN": {"C_Q_MHz": 18.2, "η": 0.17}, "C_Q_MHz": {"r²SCAN": -21.9, "LAK": -22.3, "HSE06": -23.0}, "η": {"r²SCAN": 0.61, "LAK": 0.62, "HSE06": 0.6}}], "other_atoms_within_4_Å": {"columns": "the atom (and its neighbours), its distance from the defect in Å, C_Q in MHz in the perfect film in r²SCAN, the same here in r²SCAN, LAK and HSE06, and η here in r²SCAN", "rows": ["O 127 (In2Zn2, was InZn3) 1.76 -3.46 0.65 -0.57 0.78 0.69", "In 9 (6 O, was 5 O) 1.95 154 -287 -283 -301 0.69", "O 134 (In3Zn) 2.21 -2.32 -2.32 -2.19 -2.36 0.38", "Zn 58 (4 O, was 5 O) 2.28 -21.3 21.1 21.6 21.6 0.83", "O 82 (In3) 2.59 -3.02 3.23 2.81 3.50 0.09", "O 95 (In2Zn) 2.84 4.06 4.13 3.85 4.34 0.37", "In 18 (5 O, was 6 O) 3.02 -302 -108 -107 -114 0.49", "O 142 (InGaZn2) 3.17 1.49 1.14 0.98 1.27 0.59", "Zn 61 (5 O) 3.35 27.4 -14.6 -15.1 -15.1 0.59", "O 109 (In3Zn) 3.36 -2.05 -2.41 -2.29 -2.59 0.05", "In 21 (5 O) 3.37 -103 -136 -136 -146 0.99", "Zn 69 (4 O) 3.44 -15.4 15.7 15.9 16.3 0.77", "O 113 (In4) 3.47 -2.73 -2.79 -2.61 -2.93 0.59", "O 151 (In3Zn) 3.59 3.69 2.29 2.06 2.46 0.66", "O 101 (In3Ga) 3.62 3.16 -2.64 -2.52 -2.70 0.83", "O 146 (InGaZn2) 3.69 -3.01 -2.82 -2.70 -2.96 0.43", "O 117 (In2Zn) 3.85 -2.63 2.67 2.58 2.69 0.87", "In 36 (5 O) 3.87 201 -252 -247 -268 0.88", "O 77 (In3Ga) 3.89 3.00 -2.93 -2.79 -3.03 0.35", "In 30 (6 O, was 7 O) 3.92 -340 334 330 352 0.85", "O 158 (In3) 3.94 5.07 4.44 3.98 4.75 0.66"]}, "run_times": ["r²SCAN ground state, with core levels and field gradients, in VASP, 2 runs (167 to 168 atoms): 529 to 672 s each on 16 vCPUs (AMD EPYC, Intel Xeon).", "LAK ground state, with core levels and field gradients, in VASP (167 atoms): 858 s on 16 vCPUs (AMD EPYC).", "HSE06 ground state, with core levels and field gradients, in VASP (167 atoms): 2,311 s on 16 vCPUs (AMD EPYC)."]}